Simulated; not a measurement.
{"formula": "SrSn2O3", "space_group": "Pcca", "property": "Seebeck coefficient against doping and temperature", "of": {"carriers": "electrons"}, "method": {"name": "Boltzmann equation at a constant relaxation time, on HSE06's bands with spin–orbit coupling, as our own script fitted them to its levels and r²SCAN's", "program": "The DFT code and BoltzTraP2 26.3.1", "known_error": "In our only tests with gaps over 1 eV in r²SCAN, on three oxides and TiCoSb, whose gaps reach 2.2 eV, it fell short of all 14 measured coefficients, typically by a third. Our checks add no k-points between the lines that a note describes, so a value can occasionally be off by several times what they show, above all where many bands cross near an edge, as in a supercell."}, "notes": ["Each mass is that of one parabolic band with as many electrons and the same conductivity or Seebeck coefficient.", "While one sign of carrier conducts, the coefficient depends on how the relaxation time changes with energy, and not on its length. The second set of values has scattering in proportion to the density of states, which in doped crystals missed measurements by more, nearly always falling short, and sometimes had the wrong sign.", "The highest power factor is sought among the dopings of 10¹⁷ to 10²¹ per cm³ that give the coefficient the carriers' own sign, and leave the Fermi level within 0.5 eV of the gap.", "Doping only moves the Fermi level in the static crystal's bands, which is crude at 10²¹ per cm³. Phonon drag and polarons are left out, and whether the crystal can be so doped or so heated isn't calculated.", "The remaining notes are on the crystal's structure and ground state.", "The gap in r²SCAN+rVV10 is typically 20 to 30% too narrow, by our tests."], "caution": "Some of these results are doubtful; see the notes after them.", "values": {"net_doping_per_cm3": [1e+18, 1e+19, 1e+20, 1e+21], "seebeck_coefficient_microvolt_per_K": {"300 K": [-563, -366, -181, -46], "600 K": [-652, -454, -259, -85], "900 K": [-695, -497, -300, -112]}, "seebeck_coefficient_with_scattering_by_density_of_states_microvolt_per_K": {"300 K": [-508, -312, -134, -42], "600 K": [-610, -413, -224, -76], "900 K": [-666, -468, -274, -100]}, "seebeck_coefficient_by_axis_microvolt_per_K": {"a": {"300 K": [-568, -371, -187, -47], "600 K": [-657, -459, -264, -86], "900 K": [-699, -501, -304, -114]}, "b": {"300 K": [-524, -326, -133, 15], "600 K": [-581, -383, -184, 4], "900 K": [-613, -415, -216, -20]}, "c": {"300 K": [-568, -371, -186, -48], "600 K": [-658, -460, -265, -88], "900 K": [-700, -502, -304, -114]}}, "conductivity_over_relaxation_time_1e18_per_ohm_m_s": {"300 K": [0.029, 0.29, 2.9, 25], "600 K": [0.027, 0.27, 2.7, 25], "900 K": [0.026, 0.26, 2.6, 24]}, "conductivity_over_relaxation_time_by_axis_1e18_per_ohm_m_s": {"a": {"300 K": [0.042, 0.42, 4.2, 40], "600 K": [0.041, 0.41, 4.1, 39], "900 K": [0.04, 0.4, 4.0, 38]}, "b": {"300 K": [0.01, 0.1, 0.87, 1.9], "600 K": [0.0062, 0.061, 0.54, 1.7], "900 K": [0.0041, 0.04, 0.37, 1.5]}, "c": {"300 K": [0.036, 0.36, 3.6, 34], "600 K": [0.035, 0.35, 3.5, 33], "900 K": [0.034, 0.34, 3.4, 33]}}, "fermi_level_above_the_conduction_band_bottom_eV": {"300 K": [-0.1, -0.04, 0.03, 0.2], "600 K": [-0.26, -0.14, -0.02, 0.19], "900 K": [-0.44, -0.26, -0.08, 0.18]}, "conductivity_mass_in_electron_masses": {"300 K": [0.96, 0.96, 0.98, 1.1], "600 K": [1.0, 1.0, 1.0, 1.1], "900 K": [1.1, 1.1, 1.1, 1.2]}, "seebeck_mass_in_electron_masses": {"300 K": [1.7, 1.7, 1.8, 1.5], "600 K": [1.7, 1.7, 1.7, 1.5], "900 K": [1.6, 1.6, 1.6, 1.4]}, "highest_power_factor_over_relaxation_time_1e10_W_per_m_K2_s": {"300 K": 10, "600 K": 23, "900 K": 35}, "doping_at_that_power_factor_per_cm3": {"300 K": 2e+20, "600 K": 4e+20, "900 K": 5e+20}, "seebeck_coefficient_at_that_power_factor_microvolt_per_K": {"300 K": -132, "600 K": -156, "900 K": -166}, "gap_of_these_bands_eV": 2.76}, "structure": {"cell": {"a": 5.686, "b": 9.64, "c": 9.831}, "sites": [["Sr", "4d", 0.25, 0, 0.1241], ["Sn", "8f", 0.1326, 0.2878, 0.4097], ["O", "4c", 0, 0.164, 0.25], ["O", "8f", 0.0722, 0.1637, 0.9511]], "relaxed_in": "r²SCAN+rVV10", "starting_structure": "a calculated one from the Open Quantum Materials Database"}, "ground_state": {"method": "r²SCAN+rVV10", "program": "dft", "energy_above_hull_meV_per_atom": 139, "magnetic_order": "none"}, "notes_on_the_results": {"notes": ["The bands are r²SCAN's, corrected by a fit to HSE06's own levels at 36 k-points. Near the edges the fit misses a point that is left out of it by about 6 meV, on average.", "The bands have a gap of 2.76 eV, against a gap of 2.34 eV in r²SCAN with spin–orbit coupling.", "Within 0.3 eV of their bottom, the conduction bands have minima at a point near k = (0.4, 0, 0) (2 valleys). Here k is in the reciprocal axes of the conventional cell. Valleys with a barrier of under 15 meV between them count as one. Where two bands cross, the interpolation can make the crossing look like a valley.", "The sums count the calculated bands' states within 1.2 eV of the band edges, with BoltzTraP2's limit on the Fermi function's argument (fd._FD_XMAX) set to 60. For the second set, our script finds the mean squared velocity at each energy in bins of 0.005 meV, on up to eight randomly shifted k-meshes.", "BoltzTraP2 interpolated the bands from 435 k-points that symmetry leaves distinct, and misses further points near the edges by about 2 meV. The crystal's lattice planes lie up to 9.8 Å apart, so each k-point near a band edge was put on a line of 12 across the zone, at right angles to those planes. As a check, the sums were repeated with lines of half as many, and with a Fourier series that is smoother from one line to the next, each time with other random shifts. That changes the given tables of Seebeck coefficients and conductivities by 5% or less, with a coefficient's size taken as at least 86 μV/K and at most 500.", "The values without an axis are for grains of all orientations side by side. It can conduct under 5% as well along b as it does at best, so the coefficient there is of little use."]}, "run_times": {"this_property": ["r²SCAN single point, 2 runs (24 atoms): 9 s (16 k-points) and 24 s (72 k-points) on 4 vCPUs (AMD EPYC 9R45).", "r²SCAN single point with band energies, 3 runs (24 atoms, 16 k-points): from 20 s (bands at 10 k-points) to 46 s (bands at 25 k-points) on 4 vCPUs (Intel Xeon Platinum 8488C), summing to 1.8 min.", "r²SCAN+SOC single point with band energies, 8 runs (24 atoms, 16 k-points): from 16 s (bands at 6 k-points) to 82 s (bands at 65 k-points) on 16 vCPUs (AMD EPYC), summing to 5.7 min.", "Gaussian-process model of a hybrid's correction to the bands, 3 runs: 1 to 2 s each on 4 vCPUs (AMD EPYC), summing to 4 s.", "HSE06+SOC single point with band energies, 5 runs (24 atoms, 12 k-points, bands at 6 k-points, light settings): 93 s to 1.7 min each on 32 vCPUs (AMD EPYC), summing to 8.2 min.", "r²SCAN+SOC single point with band energies, 4 runs (24 atoms, 16 k-points, bands at 65 k-points): 90 s to 3.1 min each on 16 vCPUs (Intel Xeon), summing to 9.0 min.", "BoltzTraP2, band interpolation and Boltzmann transport, 3 runs (24 atoms, 10 bands): from 14 s to 18 s (both of those: 435 irreducible k-points) on 4 vCPUs (Intel Xeon), summing to 48 s.", "BoltzTraP2, band interpolation and search for valleys (24 atoms, 10 bands, 181 irreducible k-points): 4 s on 4 vCPUs (Intel Xeon).", "Together these used 8.5 vCPU-hours."]}}